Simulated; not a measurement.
{"material": "amorphous Ba₃₁Si₃₀Al₂₆Mg₁₃ oxide", "family": "silicate glasses and oxynitrides", "design": {"base": "Al", "second": "Si", "second_percent": 30, "third": "Ba", "third_percent": 31, "fourth": "Mg", "fourth_percent": 13, "nitrogen": 0}, "nominal_atomic_percent": {"Al": 10.7, "Ba": 12.76, "Mg": 5.35, "O": 58.85, "Si": 12.35}, "method": "The learned potential PET-MAD-S 1.6 cooled 6 melts of about 99 atoms (starting temperature 3700 to 4400 K) at 81 to 96 K/ps, with its pressure corrected to DFT's, to 45% of their starting temperature, and then to 300 K in a few ps. r²SCAN+rVV10 then relaxed each glass's atoms and volume at 0 K. Springs kept the hot anions from pairing. So fast a quench leaves more disorder than a real glass has, and the composition may really crystallise or unmix. VASP then calculated the cells in r²SCAN+rVV10 at one k-point, without spin. A cell counts as relaxed if no force is over 0.15 eV/Å. A learned potential proposes how the ions follow a strain or a field, and directions in which it slides are pinned. That can leave one cell's modulus a fifth too high. The moduli are Voigt's averages, an upper bound. Neighbours are counted within 1.32 times the cation's usual distance to its three nearest anions, and their means are over the cations. The mean bond length averages each kind of bond's median. The formation energy is from the elements' crystals and molecules, whose runs had their own cutoff and k-meshes, with no correction. The electrons' responses are plain r²SCAN's. The spectrum is of independent electrons on a finer mesh, with the empty bands raised by HSE06's shift. Tauc's line is fitted where α is 30,000 to 200,000 per cm, and no gap is given where it ends well below the cells' lowest transitions. The index is at 633 nm, from ε∞ in a finite field, with that spectrum's dispersion.", "check_against_measurements": {"summary": "Against measurements on dense films and bulk glasses of oxides and oxynitrides, this method's mean error, and its root-mean-square error in a change, were: density 1% low and 5% (45 cases); Young's modulus 18% low and 21% (29 cases); index 1% high and 3% (34 cases); dielectric constant κ 3% low and 37% (76 cases); Tauc gap 13% low and 23% (31 cases, and 1 with no value). Over amorphous materials of all sorts, they were 1% high and 2% for 50 bond lengths, and 1% high and 13% for 53 coordination numbers. No formation energy or thermal conductivity was compared.", "properties": {"density": {"bar": "met", "least_change_taken_as_resolved": "12%"}, "Young's modulus": {"bar": "missed, with an error in a change of 21% (23% among films), against a bar of 11% and 64% for predicting no change", "least_change_taken_as_resolved": "26%"}, "refractive index": {"bar": "missed, with an error in a change of 4.1% among films, against a bar of 3.5% and 19% for predicting no change", "least_change_taken_as_resolved": "7%"}, "dielectric constant κ": {"bar": "missed, with an error in a change of 37% (45% among films), against a bar of 15% and 90% for predicting no change", "least_change_taken_as_resolved": "45%"}, "Tauc gap": {"bar": "missed, with an error in a change of 23%, against a bar of 9% and 39% for predicting no change", "least_change_taken_as_resolved": "26%"}, "mean bond length": {"bar": "missed, with an error in a change of 2.7% among films, against a bar of 2% and 22% for predicting no change", "least_change_taken_as_resolved": "4%"}, "mean coordination number": {"bar": "missed, with an error in a change of 13% (15% among films), against a bar of 10% and 69% for predicting no change", "least_change_taken_as_resolved": "17%"}}}, "density_g_per_cm3": {"mean": 3.786, "standard_error": 0.032, "cells": 6}, "youngs_modulus_gpa": {"mean": 65.284, "standard_error": 2.27, "cells": 6}, "refractive_index": {"mean": 1.665, "standard_error": 0.004, "cells": 4}, "static_dielectric_constant": {"mean": 9.581, "standard_error": 0.283, "cells": 4}, "tauc_gap_ev": {"mean": 5.446, "standard_error": 0.108, "cells": 4}, "mean_coordination": {"mean": 5.09, "standard_error": 0.051, "cells": 6}, "mean_bond_length_angstrom": {"mean": 2.217, "standard_error": 0.01, "cells": 6}, "formation_energy_ev_per_atom": {"mean": -3.169, "standard_error": 0.01, "cells": 6}, "reuss_lower_bound_on_youngs_modulus_gpa": 56.515, "neighbours": {"Al": {"O": {"number": 4.062, "median_distance_angstrom": 1.762}}, "Ba": {"O": {"number": 7.224, "median_distance_angstrom": 2.797}}, "Mg": {"O": {"number": 4.562, "median_distance_angstrom": 2.012}}, "O": {"Al": {"number": 0.743, "median_distance_angstrom": 1.762}, "Ba": {"number": 1.569, "median_distance_angstrom": 2.797}, "Mg": {"number": 0.417, "median_distance_angstrom": 2.012}, "Si": {"number": 0.834, "median_distance_angstrom": 1.634}}, "Si": {"O": {"number": 4.0, "median_distance_angstrom": 1.634}}}, "spectrum": {"note": "Near and below the gap it includes the defect states that so fast a quench leaves.", "photon_energy_ev": [4.4, 4.9, 5.4, 5.9, 6.4, 6.9, 7.4, 7.9, 8.4], "epsilon_2": [0.003, 0.013, 0.061, 0.115, 0.246, 0.519, 0.858, 1.292, 1.713]}, "notes_on_the_results": {"remarks": ["HSE06's highest filled and lowest empty levels at Γ, which may be a defect's, lie 5.19, 4.94, 4.29, 4.33 eV apart in the cells. It puts the six levels on each side of the gap 1.04 eV further apart, on average, than r²SCAN does.", "Tauc's line is fitted to the cells' mean r²SCAN spectrum of independent electrons, raised by that much, where α is 30,000 to 200,000 cm⁻¹. α first reaches 10,000 cm⁻¹ at 5.55 eV and 100,000 cm⁻¹ at 7.00 eV.", "The cells' own indices are 1.674, 1.669, 1.657, 1.660, and those cells' mean density is 3.802 g/cm³."]}, "run_times": ["melt and quench on the learned potential PET-MAD-S 1.6 (with VASP's single points, to correct its pressure), 6 runs (95 to 104 atoms): 3,481 to 4,242 s each on 4 vCPUs (Intel Xeon).", "r²SCAN+rVV10 relaxation in VASP, 6 runs (95 to 104 atoms): 239 to 1,730 s each on 16 vCPUs (AMD EPYC, Intel Xeon).", "r²SCAN response to a field in VASP, 4 runs (95 to 104 atoms): 1,079 to 1,540 s each on 16 vCPUs (AMD EPYC, Intel Xeon).", "r²SCAN+rVV10 force constants in VASP, 4 runs (95 to 104 atoms): 404 to 666 s each on 16 vCPUs (AMD EPYC, Intel Xeon).", "r²SCAN+rVV10 elastic constants in VASP, 6 runs (95 to 104 atoms): 720 to 1,148 s each on 16 vCPUs (AMD EPYC, Intel Xeon).", "HSE06 levels in VASP, 4 runs (95 to 104 atoms): 168 to 342 s each on 16 vCPUs (AMD EPYC, Intel Xeon).", "r²SCAN optical spectrum in VASP, 4 runs (95 to 104 atoms): 546 to 801 s each on 16 vCPUs (AMD EPYC, Intel Xeon)."]}